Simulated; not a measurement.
{"formula": "C13H16N2O3", "space_group": "P-1", "property": "band gap", "method": {"name": "HSE06, without phonons or spin–orbit coupling, but for the values that name the coupling", "program": "dft", "known_error": "In our tests on crystals of molecules or rare-gas atoms, HSE06's gap was 2 to 4.6 eV narrower than our G₀W₀'s and 3.8 narrower than one measured band gap, though 0.3 above one edge of absorption."}, "notes": ["Coordinates of k are in the reciprocal axes of the conventional cell."], "values": {"band_gap_eV": 4.06, "gap_type": "indirect", "valence_top_at": "zone-boundary point k = (0.5, −0.5, 0)", "conduction_bottom_at": "zone-boundary point k = (0, 0.5, −0.5)", "least_direct_gap_eV": 4.1, "least_direct_gap_at": "zone-boundary point k = (−0.5, 0.5, 0.5)", "band_gap_with_spin_orbit_eV": 4.06}, "structure": {"cell": {"a": 7.74, "b": 7.782, "c": 11.167, "alpha": 95.42, "beta": 107.03, "gamma": 113.66}, "sites": [["C", "2i", 0.0302, 0.1979, 0.4137], ["C", "2i", 0.0297, 0.0435, 0.3416], ["C", "2i", 0.1273, 0.6892, 0.2898], ["C", "2i", 0.1578, 0.0968, 0.7678], ["C", "2i", 0.1352, 0.5482, 0.2091], ["C", "2i", 0.178, 0.0186, 0.8893], ["C", "2i", 0.2094, 0.3408, 0.5156], ["C", "2i", 0.2186, 0.8812, 0.2841], ["C", "2i", 0.2346, 0.5972, 0.1219], ["C", "2i", 0.3211, 0.9333, 0.1998], ["C", "2i", 0.3283, 0.7916, 0.119], ["C", "2i", 0.3802, 0.1609, 0.4615], ["C", "2i", 0.3839, 0.311, 0.5378], ["H", "2i", 0.0415, 0.9805, 0.9128], ["H", "2i", 0.0466, 0.6487, 0.3552], ["H", "2i", 0.0624, 0.3984, 0.2133], ["H", "2i", 0.123, 0.6598, 0.5745], ["H", "2i", 0.1593, 0.2374, 0.7862], ["H", "2i", 0.1271, 0.3252, 0.0176], ["H", "2i", 0.2, 0.8895, 0.8743], ["H", "2i", 0.2872, 0.1171, 0.7399], ["H", "2i", 0.3068, 0.1251, 0.9722], ["H", "2i", 0.2789, 0.4974, 0.9641], ["H", "2i", 0.3416, 0.5679, 0.7503], ["H", "2i", 0.3954, 0.0837, 0.1967], ["H", "2i", 0.4052, 0.8303, 0.0516], ["H", "2i", 0.5136, 0.1407, 0.4714], ["H", "2i", 0.5244, 0.412, 0.614], ["H", "2i", 0.4816, 0.4198, 0.1302], ["O", "2i", 0.1448, 0.7889, 0.6147], ["O", "2i", 0.2068, 0.4836, 0.5801], ["O", "2i", 0.4027, 0.6093, 0.8449], ["N", "2i", 0.2076, 0.0291, 0.3655], ["N", "2i", 0.248, 0.4569, 0.043]], "relaxed_in": "r²SCAN+rVV10", "starting_structure": "a measured one from the Crystallography Open Database"}, "ground_state": {"method": "r²SCAN+rVV10", "program": "dft", "energy_above_hull_meV_per_atom": 154, "band_gap_eV": 3.26, "magnetic_order": "none"}, "notes_on_the_results": {"notes": ["Spin–orbit coupling doesn't change the gap in r²SCAN on this structure, and so is taken not to change HSE06's.", "The remaining notes are on the crystal's structure and ground state.", "Its volume ends 8% smaller than in the measured structure from which it began. The calculation leaves out thermal and zero-point expansion."]}, "run_times": {"this_property": ["HSE06 single point with band energies (68 atoms, 12 k-points, bands at 6 k-points): 28 s on 16 vCPUs (AMD EPYC).", "r²SCAN single point, 2 runs (68 atoms): 6 s (18 k-points) and 30 s (80 k-points) on 16 vCPUs.", "r²SCAN single point with band energies, 2 runs (68 atoms, 18 k-points): 27 s (bands at 85 k-points) and 36 s (bands at 60 k-points) on 16 vCPUs.", "r²SCAN+SOC single point with band energies (68 atoms, 18 k-points, with a search for the band edges over many further k-points): 25 s on 16 vCPUs (AMD EPYC).", "Together these used 41 vCPU-minutes.", "Of these, the runs added for a study of the band edges with spin–orbit coupling (methods run: r²SCAN, r²SCAN+SOC) used 33 vCPU-minutes.", "A calculation may also rest on runs that weren't added for it."]}}